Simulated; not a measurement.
{"formula": "Ca3VN3", "space_group": "Cmcm", "property": "point defect", "of": {"defect": "Si on N's site", "site": ["N", "8g", 0.1928, 0.6241, 0.25]}, "method": {"name": "HSE06 supercell at one k-point, with the atoms held where r²SCAN left them after a search in PBEsol, and corrected for its size", "program": "VASP 6.6.1, with our DFT code for the band gap and the permittivities, and pydefect 0.10.1 for the correction", "known_error": "Only two deep acceptors' levels were checked, which were 0.06 and 0.13 eV deeper than measured."}, "notes": ["Each charge's spin was chosen at a k-point that splits degenerate levels, and in PBEsol unless another came close there, so a higher one may be the true one. Only the nearest neighbours are listed, so longer bonds may be left out."], "caution": "Some of these results are doubtful; see the notes after them.", "values": {"host_band_gap_eV": 1.88, "stable_charges": [1, 0, -1], "transition_levels": [{"charges": "+1/0", "above_valence_band_eV": 0.24, "below_conduction_band_eV": 1.65}, {"charges": "0/-1", "above_valence_band_eV": 1.09, "below_conduction_band_eV": 0.8}]}, "structure": {"cell": {"a": 8.49, "b": 10.329, "c": 5.053}, "sites": [["Ca", "4c", 0, 0.1083, 0.25], ["Ca", "8g", 0.2138, 0.3848, 0.25], ["V", "4c", 0, 0.6973, 0.25], ["N", "4c", 0, 0.8728, 0.25], ["N", "8g", 0.1928, 0.6241, 0.25]], "relaxed_in": "r²SCAN", "starting_structure": "a measured one from the Crystallography Open Database"}, "ground_state": {"method": "r²SCAN", "program": "our DFT code", "energy_above_hull_meV_per_atom": 0, "magnetic_order": "none"}, "notes_on_the_results": {"notes": ["Charges from +1 to −1 were calculated, in a supercell of 56 atoms whose images lie 9.9 Å apart. There, at one mean-value k-point, away from Γ, VASP relaxed ten defect structures with PBEsol, and then, with r²SCAN, the best at each charge that the defect held. A relaxation stops, often at its first step in the second functional, once it is predicted to gain under 4 meV more in the first or 8 meV in the second, and that gain is counted. One that runs out of steps may have up to 50 meV left. The size correction (after Kumagai and Oba) uses a static permittivity of 14 to 20 by axis. Of two sites it is on the one that is lowest at a charge of −1, by 0.91 eV in PBEsol. Its other charges were started only there, and on another site its levels may differ.", "VASP then ran HSE06 on three of the defect's structures and on the perfect cell, with the atoms held. Those are the states that were stable in r²SCAN or might become so, and the hybrid hasn't tested any other charge. The valence-band top is the perfect cell's highest level, moved by r²SCAN's step from its k-point to the true top, and the gap of 1.9 eV is HSE06's by our DFT code.", "As the Fermi level rises through the gap, the defect's charge goes from +1 to 0, then −1. (+1/0) lies 0.24 eV above the valence-band top and 1.65 eV below the conduction-band bottom. (0/−1) lies 1.09 eV above the valence-band top and 0.80 eV below the conduction-band bottom.", "Counting from the valence-band top, the study from r²SCAN's energies, in the same gap, has (+1/0) at 0.33 eV; (0/−1) at 1.04 eV.", "At a charge of −1, it has 1 V at 2.18 Å, where N had 1 V at 1.80 Å. At a charge of 0, with one unpaired electron and 79% of the atoms' spin on one V, it has 1 V at 2.17 Å, where N had 1 V at 1.80 Å. At a charge of +1, with two unpaired electrons and 57% of the atoms' spin on one V, it has 1 V at 2.20 Å, where N had 1 V at 1.80 Å.", "At a charge of +1, HSE06 leaves a force of 1.1 eV/Å, net of any in the perfect cell, on an atom, so that state might gain up to some tenths of an eV by relaxing.", "The remaining notes are on the crystal's structure and ground state.", "At its size, the gap in r²SCAN is typically 20 to 40% too narrow, by our tests, and can be under half the real one."]}, "run_times": {"this_property": ["Our DFT code, r²SCAN single point (14 atoms, 48 k-points): 7 s on 4 vCPUs (AMD EPYC).", "Our DFT code, HSE06 single point with band energies (14 atoms, 64 k-points, bands at 2 k-points): 77 s on 16 vCPUs (AMD EPYC).", "Our DFT code, r²SCAN single point with band energies (14 atoms, 90 k-points, bands at 4 k-points): 14 s on 4 vCPUs (AMD EPYC).", "Our DFT code, r²SCAN DFPT Γ-point phonons, permittivity and Born charges with their ground state (14 atoms, 90 k-points, 432-point k-mesh for the density and further k-points of its own for the field's response): 1.8 min on 16 vCPUs (AMD EPYC).", "pydefect, finite-size charge corrections, 12 runs: 2 to 3 s each on 4 vCPUs, summing to 25 s.", "Its runs, timed or not, include those on the perfect crystal, and the semilocal search for the defect's structures."]}}